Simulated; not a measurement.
{"formula": "RbO3", "space_group": "P2_1/c", "property": "effective masses", "method": {"name": "r²SCAN without spin–orbit coupling or phonons, as the bare bands' conductivity masses, averaged over each edge's carriers at 300 K", "program": "The DFT code and BoltzTraP2 26.3.1", "known_error": "We have no test on magnets or on bands as narrow as its electrons' and holes', whose masses depend strongly on the functional, and whose real carriers often hop as small polarons."}, "notes": ["A carrier's mass is the harmonic mean over directions.", "The distance to the next band is the least at one k-point, among the states within 0.1 eV of the edge.", "The moments are held in their order, which a real crystal may have lost at 300 K. Another order, even of nearly the same energy, can halve or double a heavy mass.", "Coordinates of k are in the reciprocal axes of the conventional cell.", "The remaining notes are on the crystal's structure and ground state.", "r²SCAN can choose the wrong magnetic order, or give one to a crystal that really has none."], "caution": "Some of these results are doubtful; see the notes after them.", "values": {"electron_mass_mₑ": 18, "electron_masses_by_direction_mₑ": {"at 11° from c": 11, "along b": 23, "at 11° from the normal to the bc plane": 29}, "electron_density_of_states_mass_mₑ": 20, "effective_density_of_conduction_states_at_300_K_per_cm3": 2.3e+21, "conduction_bottom_at": "near k = (0.15, 0.47, 0.27)", "distance_to_the_next_conduction_band_of_its_spin_eV": 0.0, "hole_mass_mₑ": 13, "hole_masses_by_direction_mₑ": {"along b": 9.5, "at 6° from c": 10, "at 6° from the normal to the bc plane": 43}, "hole_density_of_states_mass_mₑ": 14, "effective_density_of_valence_states_at_300_K_per_cm3": 1.3e+21, "valence_top_at": "near k = (0.21, 0, −0.1)", "distance_to_the_next_valence_band_of_its_spin_eV": 0.0}, "structure": {"cell": {"a": 6.426, "b": 5.964, "c": 8.756, "beta": 122.49}, "sites": [["Rb", "4e", 0.2267, 0.2443, 0.0851], ["O", "4e", 0.0955, 0.5627, 0.7901], ["O", "4e", 0.2828, 0.7057, 0.8885], ["O", "4e", 0.3201, 0.7493, 0.5525]], "relaxed_in": "r²SCAN", "starting_structure": "a calculated one from the Materials Project"}, "ground_state": {"method": "r²SCAN", "program": "dft", "energy_above_hull_meV_per_atom": 42, "magnetic_order": "antiferromagnetic"}, "notes_on_the_results": {"notes": ["HSE06 puts the valence top at Γ, so the holes' masses may differ from these.", "The gap of these bands, 1.65 eV, is well under HSE06's, 3.27, so their edges may be other states than the real ones, or have other shapes.", "The remaining notes are on the crystal's structure and ground state.", "Where a spin is spread over several atoms, as here, the gap in r²SCAN was typically about half of HSE06's in our tests."]}, "run_times": {"this_property": ["r²SCAN single point with band energies, 6 runs (16 atoms, 150 k-points, spin-polarised): from 19 s (bands at 5 k-points) to 62 s (bands at 320 k-points) on 16 vCPUs (AMD EPYC), summing to 3.9 min.", "BoltzTraP2, band interpolation and Boltzmann transport (16 atoms, 8 bands, 327 irreducible k-points): 5 s on 4 vCPUs (Intel Xeon).", "Together these used 62 vCPU-minutes."]}}